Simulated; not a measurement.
{"formula": "Rb5SI2Br", "space_group": "Cmcm", "property": "orbital make-up of the electronic states", "method": {"name": "r²SCAN+rVV10, with Löwdin's projections of the states", "program": "our DFT code", "known_error": "In our tests on 61 crystals, our DFT code and VASP agreed within 0.05 eV on a centre and 1 point on a share nine times in ten, but another choice of orbitals often changes a share by 10 to 60% of itself, and typically moves a centre by 0.1 eV, or by 0.3 for an early metal's d and 0.7 for a metal's p."}, "notes": ["Our DFT code projects the states on free atoms' orbitals, made orthogonal by Löwdin's method, and our own script averages over energy, so counts and shares are approximate.", "A shell's centre is the mean energy of the middle 80% of its filled states, over all its element's atoms, and its marks are the means around their 10% and 90% points. Its count includes its share of the bonds, so a formally empty shell has one too.", "Energies are from the valence-band top, and states are counted down to −17 eV. A shell may have gaps between its marks, so its centre is a mean and needn't be a level. Weight in a distant band can pull a mark far out, and the centre too.", "The shares of the highest filled and the lowest empty state are means over any states that are degenerate with them. Those within 0.3 eV can differ, since a flatter band nearby can outweigh that state.", "These states are calculated without spin–orbit coupling, which would split Br 4p, I 5p and Rb 4p.", "The remaining notes are on the crystal's structure and ground state.", "The gap in r²SCAN+rVV10 is typically 20 to 30% too narrow, by our tests."], "caution": "Some of these results are doubtful; see the notes after them.", "structure": {"cell": {"a": 5.004, "b": 23.577, "c": 13.158}, "sites": [["Rb", "4a", 0, 0, 0], ["Rb", "4c", 0, 0.1311, 0.25], ["Rb", "4c", 0, 0.3988, 0.25], ["Rb", "8f", 0, 0.2232, 0.5969], ["S", "4c", 0, 0.265, 0.25], ["I", "8f", 0, 0.382, 0.5318], ["Br", "4c", 0, 0.9875, 0.25]], "relaxed_in": "r²SCAN+rVV10", "starting_structure": "a calculated one from the Alexandria database"}, "values": {"filled_shells": {"Rb 4p": {"electrons_per_atom": 6.0, "centre_eV": -11.05, "lower_mark_eV": -11.4, "upper_mark_eV": -10.8}, "S 3p": {"electrons_per_atom": 5.4, "centre_eV": -0.16, "lower_mark_eV": -0.3, "upper_mark_eV": 0.0}, "I 5p": {"electrons_per_atom": 5.7, "centre_eV": -2.36, "lower_mark_eV": -2.7, "upper_mark_eV": -2.2}, "Br 4p": {"electrons_per_atom": 5.8, "centre_eV": -2.71, "lower_mark_eV": -3.0, "upper_mark_eV": -2.4}}, "shares_within_0.3_eV_of_the_valence_band_top_percent": {"S 3p": 90, "I 5p": 1, "the rest": 9}, "shares_within_0.3_eV_of_the_conduction_band_bottom_percent": {"I 5p": 1, "S 3p": 1, "Br 4p": 1, "the rest": 97}, "shares_of_the_highest_filled_state_percent": {"S 3p": 94, "I 5p": 1, "the rest": 5}, "shares_of_the_lowest_empty_state_percent": {"the rest": 100}}, "ground_state": {"method": "r²SCAN+rVV10", "program": "our DFT code", "energy_above_hull_meV_per_atom": 44, "magnetic_order": "none"}, "notes_on_the_results": {"notes": ["The highest energy at which Rb 4p holds most of the states is −10.74 eV, and the next band begins 1.15 eV above that.", "The rest of the states lies in shells that aren't named, such as most elements' outer s, or in no orbital, as between the atoms. At the conduction-band bottom it is so large that the named shells are a poor description. Most metals' empty p shells aren't projected on, so their neighbours' counts and shares take in part of that weight.", "The remaining notes are on the crystal's structure and ground state.", "The crystal's relaxation began in space group Cmc2_1 with 18 atoms in the primitive cell, and ended within 0.03 Å of the higher symmetry of space group Cmcm."]}, "run_times": {"this_property": ["Our DFT code, r²SCAN+rVV10 single point with density of states (18 atoms, 75 k-points, 720-point k-mesh for the density of states): 2.7 min on 16 vCPUs (Intel Xeon)."]}}